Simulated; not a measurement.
{"formula": "La3GaO", "space_group": "Pm-3m", "property": "surface energy and work function", "of": {"face": "(1 1 0)", "termination": "half a plane of La, with LaGaO at 1.76 Å beneath it as cut"}, "method": {"name": "r²SCAN+rVV10 on a slab", "program": "dft", "known_error": "In our r²SCAN tests, work functions were 0.2 eV too low on average and up to 0.7 (37 faces of 16 crystals), and five elements' mean surface energies within 21% of measurement; compounds' are untested."}, "notes": ["The surface stress is rough: in our test on one face of a metal, it went from 0.8 to 1.9 N/m with the mesh and the thickness.", "The cut leaves half of one plane on each side, and a face that ends in a whole plane can have very different values.", "The cut breaks 22.8 La–La (3.53 Å), 17.1 La–Ga (3.53 Å) and 5.7 La–O (2.49 Å) bonds per nm², for the two new faces together.", "The slab is bare and stoichiometric. A learned potential (PET-OMat) chose its cut and starting positions, from which r²SCAN+rVV10 relaxed it, with its middle held. A reconstruction may have been missed, and no other thickness was tried."], "values": {"surface_energy_J_per_m2": 1.15, "work_function_eV": 2.55, "tensile_surface_stress_averaged_over_directions_N_per_m": 2.3, "outer_atoms_move_out_from_slab_middle_A": {"La": -0.37}}, "structure": {"cell": {"a": 4.986}, "sites": [["La", "3c", 0, 0.5, 0.5], ["Ga", "1a", 0, 0, 0], ["O", "1b", 0.5, 0.5, 0.5]], "relaxed_in": "r²SCAN+rVV10", "starting_structure": "a calculated one, made by putting other elements into a structure from the Materials Project or the Crystallography Open Database and relaxing it with the learned potential PET-OMat", "slab": {"atoms": 20, "thickness_A": 14.1, "surface_cell": {"a": 4.99, "b": 7.05, "gamma": 90.0}}}, "ground_state": {"method": "r²SCAN+rVV10", "program": "dft", "energy_above_hull_meV_per_atom": 1, "magnetic_order": "none"}, "run_times": {"this_property": ["The learned potential PET-OMat, first guess at the structure, which DFT may not use (5 atoms): 9 s on 4 vCPUs (AMD EPYC).", "The learned potential PET-OMat, screening and relaxations of candidate slabs, 3 runs (at most 112 atoms): from 89 s (1 face) to 2.0 min (7 faces) on 16 vCPUs, summing to 5.1 min.", "r²SCAN+rVV10 relaxation in a fixed cell (15 atoms, 64 k-points, cell with vacuum, 4 steps): 42 s on 4 vCPUs (Intel Xeon 6975P-C).", "r²SCAN+rVV10 relaxation in a fixed cell, 3 runs (cell with vacuum): from 50 s (20 atoms, 48 k-points, 6 steps) to 6.3 min (50 atoms, 18 k-points, 9 steps) on 16 vCPUs (AMD EPYC), summing to 8.5 min.", "r²SCAN+rVV10 single point, 4 runs: from 28 s (5 atoms, 1,672 k-points) to 45 s (5 atoms, 1,472 k-points) on 4 vCPUs, summing to 2.5 min.", "r²SCAN+rVV10 single point, 4 runs: from 40 s (10 atoms, 920 k-points) to 3.6 min (50 atoms, 40 k-points, cell with vacuum) on 16 vCPUs (AMD EPYC), summing to 6.5 min.", "Together these used 5.6 vCPU-hours.", "These runs were for 4 cuts of its faces together."]}}